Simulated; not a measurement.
{"formula": "C4H20MnN4O18V6", "space_group": "P-1", "property": "band gap", "method": {"name": "HSE06, without phonons or spin–orbit coupling", "program": "dft", "known_error": "In our tests on 44 magnetic insulators of 3d metals, HSE06 missed the measured gap, mostly an edge of absorption, by 0.7 eV on average, and was usually too wide."}, "notes": ["The least direct gap is taken within one spin.", "Excitations within a partly filled d shell can absorb light far below this gap.", "Coordinates of k are in the reciprocal axes of the conventional cell.", "The remaining notes are on the crystal's structure and ground state.", "r²SCAN+U+rVV10 can choose the wrong magnetic order, or give one to a crystal that really has none."], "caution": "The crystal's structure or ground state is in some doubt; see the notes after the results.", "values": {"band_gap_eV": 2.85, "gap_type": "indirect", "valence_top_at": "zone-boundary point k = (0.5, 0.5, 0)", "conduction_bottom_at": "zone-boundary point k = (0.5, 0.5, 0.5)", "least_direct_gap_eV": 2.93, "least_direct_gap_at": "zone-boundary point k = (0.5, 0.5, 0.5)", "sizes_of_the_largest_moments_within_atomic_spheres_μB": {"Mn": 4.18}}, "structure": {"cell": {"a": 8.007, "b": 8.363, "c": 8.714, "alpha": 77.78, "beta": 63.49, "gamma": 83.6}, "sites": [["N", "2i", 0.28, 0.6671, 0.2088], ["N", "2i", 0.3181, 0.3639, 0.8226], ["H", "2i", 0.1595, 0.7164, 0.2015], ["H", "2i", 0.2346, 0.2843, 0.9362], ["H", "2i", 0.245, 0.5737, 0.3166], ["H", "2i", 0.234, 0.4128, 0.7629], ["H", "2i", 0.2878, 0.8765, 0.3016], ["H", "2i", 0.3558, 0.6175, 0.0972], ["H", "2i", 0.3598, 0.4588, 0.8557], ["H", "2i", 0.4261, 0.1758, 0.6787], ["H", "2i", 0.4492, 0.6393, 0.4174], ["H", "2i", 0.4596, 0.8664, 0.0875], ["Mn", "1a", 0, 0, 0], ["V", "2i", 0.0241, 0.7133, 0.7443], ["V", "2i", 0.1737, 0.2285, 0.5345], ["V", "2i", 0.4151, 0.7915, 0.7554], ["C", "2i", 0.3872, 0.7958, 0.2185], ["C", "2i", 0.4799, 0.276, 0.7042], ["O", "2i", 0.014, 0.2164, 0.4469], ["O", "2i", 0.0544, 0.4686, 0.1608], ["O", "2i", 0.0719, 0.1603, 0.7496], ["O", "2i", 0.0828, 0.1641, 0.1078], ["O", "2i", 0.2308, 0.4187, 0.5027], ["O", "2i", 0.2695, 0.7149, 0.683], ["O", "2i", 0.2856, 0.9163, 0.8908], ["O", "2i", 0.381, 0.1121, 0.4242], ["O", "2i", 0.4798, 0.6331, 0.8668]], "relaxed_in": "r²SCAN+U+rVV10 (U = 1.7 eV on Mn and 1 eV on V)", "starting_structure": "a measured one from the Crystallography Open Database"}, "ground_state": {"method": "r²SCAN+U+rVV10", "program": "dft", "energy_above_hull_meV_per_atom": 110, "band_gap_eV": 1.94, "magnetic_order": "ferromagnetic", "kind_of_order_is_decided_in_this_method": false}, "notes_on_the_results": {"notes": ["Both edges belong to the majority spin.", "The remaining notes are on the crystal's structure and ground state.", "The magnetic order is undecided, since the lowest states are too close to rank with confidence. The spins lie 8.0 Å or more apart and hardly couple, so they would be paramagnetic at all but the lowest temperatures."]}, "run_times": {"this_property": ["HSE06 single point with band energies (53 atoms, 18 k-points, bands at 7 k-points, spin-polarised): 96 s on 32 vCPUs (AMD EPYC)."]}}